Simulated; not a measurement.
{"material": "amorphous AlNbO₄ on 4H-SiC", "family": "amorphous insulators on GaN and silicon carbide", "design": {"channel": "4H-SiC", "host": "Nb", "guest": "Al", "share": 0.5, "nitrogen": 0}, "what": "one cell of amorphous AlNbO₄", "formula": "Al18Nb18O72", "method": "Quenched from the melt with the learned potential PET-MAD, which also gave the vibrations, and relaxed with its cell in r²SCAN (our DFT code). The gap with vibrations is from one snapshot, so its difference from the gap at rest is noisy. A gap is at Γ. It passes over one filled level for every 20 anions, and up to as many empty ones that are spread over fewer than ten atoms. The number of empty levels that are passed over is 0 in r²SCAN, 0 in HSE06, and in dielectric-dependent PBE0 0 at rest and 1 in the snapshot. So those four gaps may not all end on the same level. With no empty level passed over in each, and the same filled ones, the gaps would be 3.50, 4.60, 5.90 and 5.52 eV. Our DFT code is version 0.2.0, and VASP is version 6.6.1, in our patched build r10. PET-MAD gives forces in two ways, as the gradient of its energy and by a quicker direct prediction, which needn't agree with it. This cell was quenched with the gradient, and the glasses in the method's own check against measurements with the direct forces. The optical permittivity is from r²SCAN in VASP.", "check_against_measurements": {"summary": "Barriers for holes were compared with 18 photoemission values from three groups, mostly of simple oxides on GaN. A change of insulator within one group's values was 0.63 eV off, against 1.03 eV for predicting no change, but among the metal oxides alone it was hardly better than predicting no change. Barriers for electrons failed the same check (1.6 eV off, no better than no change), and oxynitrides, the interface's own dipole and the other properties are unchecked.", "properties": {"barrier for holes": {"bar": "missed, with an error in a change of 0.63 eV, where 0.5 was allowed and predicting no change gives 1.03", "least_change_taken_as_resolved": "0.65 eV"}}, "failed": {"barrier for electrons": "an error in a change of 1.63 eV, against a bar of 0.50 and 1.60 for predicting no change"}}, "known_limit": "Against 12 measured cases on GaN and SiC, ten of this method's conduction edges were within about 0.8 eV, as often high as low. MgO's was about 3 eV too low, and that of an oxide of Al and Ti 1.5 eV too high. So a change in the barrier for electrons between insulators was no better than predicting none.", "caveats": ["By our own rule, a cell is partly crystallised if its cations' strongest Bragg peak is over half a perfect crystal's. Glassy ones have 0.15 to 0.4 of it, and some lie between.", "The hybrid's gaps of these glasses can miss those of real films by about 2 eV either way. Silica's is 9.9 eV against a measured 8.9 (Afanas'ev and Stesmans, 2000), and MgO's barriers on GaN are 2.3 eV for holes and 0.1 for electrons, against a measured 1.2 and 2.8 (Supardan and colleagues, 2019)."], "quench_ps": 13.8, "partly_crystallised": false, "density_g_cm3": 3.407, "optical_permittivity_zz": 3.274, "gap_ev": {"r2scan": 3.496, "hse06": 4.604, "dielectric_dependent_pbe0": 5.901, "dielectric_dependent_pbe0_with_vibrations": 5.849}, "cations": {"Al": {"anions_around": 4.167, "median_bond_angstrom": 1.779}, "Nb": {"anions_around": 5.222, "median_bond_angstrom": 1.927}}, "largest_force_left_ev_angstrom": 0.064, "structure_from_learned_potential": {"lattice_angstrom": [[11.747, 0.0, 0.0], [0.0, 11.747, 0.0], [0.0, 0.0, 11.747]], "sites_fractional": [["Nb", 0.8816, 0.8494, 0.8207], ["O", 0.7111, 0.019, 0.1221], ["O", 0.8015, 0.4185, 0.5755], ["Nb", 0.3538, 0.8335, 0.8158], ["Al", 0.3277, 0.0563, 0.6893], ["Nb", 0.2704, 0.5499, 0.7612], ["O", 0.7422, 0.593, 0.0769], ["Nb", 0.1146, 0.4038, 0.4995], ["Al", 0.2823, 0.2288, 0.3393], ["O", 0.9634, 0.1901, 0.2094], ["Al", 0.7939, 0.5541, 0.6442], ["O", 0.0066, 0.7822, 0.375], ["O", 0.8897, 0.5005, 0.7512], ["Al", 0.9045, 0.3518, 0.7005], ["Al", 0.1085, 0.9861, 0.7189], ["Al", 0.4481, 0.0429, 0.4434], ["Nb", 0.9907, 0.8306, 0.1059], ["O", 0.4629, 0.3515, 0.5714], ["Al", 0.9333, 0.3146, 0.2834], ["O", 0.6791, 0.5869, 0.7342], ["O", 0.7418, 0.8605, 0.731], ["O", 0.8894, 0.4132, 0.1816], ["O", 0.2268, 0.697, 0.2862], ["Nb", 0.3574, 0.2749, 0.892], ["O", 0.3119, 0.093, 0.3976], ["O", 0.8652, 0.5904, 0.3127], ["Al", 0.9955, 0.4866, 0.8601], ["O", 0.209, 0.2697, 0.9382], ["O", 0.342, 0.4103, 0.7999], ["O", 0.8384, 0.9731, 0.9027], ["O", 0.0685, 0.5658, 0.4823], ["O", 0.1097, 0.9032, 0.2026], ["O", 0.6665, 0.2297, 0.5635], ["O", 0.5167, 0.7759, 0.7656], ["Nb", 0.5539, 0.0811, 0.0511], ["O", 0.0044, 0.8275, 0.9534], ["O", 0.4937, 0.9132, 0.4808], ["O", 0.8407, 0.7937, 0.1685], ["O", 0.5485, 0.1298, 0.3715], ["Al", 0.3864, 0.4797, 0.5569], ["O", 0.2103, 0.8889, 0.4331], ["O", 0.843, 0.0091, 0.3443], ["O", 0.6411, 0.0713, 0.7062], ["O", 0.4331, 0.1525, 0.9688], ["Nb", 0.078, 0.0863, 0.1905], ["O", 0.8533, 0.2506, 0.3974], ["O", 0.0202, 0.336, 0.6033], ["O", 0.9169, 0.5283, 0.9777], ["O", 0.4721, 0.7335, 0.3315], ["Al", 0.9148, 0.1075, 0.4324], ["O", 0.2322, 0.3075, 0.456], ["O", 0.3343, 0.5892, 0.922], ["Al", 0.147, 0.8171, 0.3276], ["O", 0.7001, 0.1557, 0.9574], ["O", 0.5896, 0.2223, 0.1441], ["Nb", 0.5499, 0.2616, 0.2893], ["O", 0.3994, 0.3047, 0.2876], ["O", 0.73, 0.4084, 0.9038], ["O", 0.4343, 0.5728, 0.6631], ["O", 0.853, 0.6614, 0.5603], ["O", 0.1949, 0.1833, 0.2284], ["O", 0.3607, 0.8241, 0.961], ["Al", 0.7027, 0.2672, 0.8618], ["O", 0.0121, 0.6681, 0.1374], ["O", 0.5996, 0.7005, 0.538], ["O", 0.5656, 0.2786, 0.7916], ["O", 0.041, 0.3797, 0.3618], ["O", 0.3744, 0.5265, 0.4168], ["Nb", 0.4511, 0.5358, 0.0047], ["Nb", 0.8826, 0.5655, 0.1438], ["Nb", 0.0527, 0.1972, 0.9149], ["Nb", 0.5193, 0.2288, 0.6476], ["O", 0.431, 0.1082, 0.5806], ["O", 0.2403, 0.9563, 0.7857], ["Al", 0.8179, 0.0723, 0.0171], ["Nb", 0.6015, 0.9284, 0.7774], ["O", 0.9229, 0.9871, 0.1182], ["Al", 0.762, 0.1383, 0.6473], ["O", 0.8049, 0.2455, 0.7468], ["Al", 0.5574, 0.6601, 0.672], ["O", 0.1116, 0.0945, 0.0367], ["O", 0.9151, 0.1848, 0.9838], ["O", 0.6706, 0.8459, 0.3305], ["Al", 0.1859, 0.029, 0.4583], ["O", 0.8284, 0.7029, 0.8676], ["O", 0.2407, 0.4821, 0.6072], ["Al", 0.744, 0.3259, 0.4724], ["O", 0.8744, 0.091, 0.5718], ["O", 0.422, 0.5653, 0.1597], ["O", 0.5827, 0.5943, 0.9376], ["O", 0.0527, 0.1025, 0.7944], ["O", 0.2721, 0.7129, 0.7457], ["O", 0.1253, 0.5409, 0.8185], ["O", 0.193, 0.0501, 0.6076], ["Nb", 0.946, 0.6515, 0.4334], ["O", 0.4452, 0.3804, 0.9968], ["O", 0.0017, 0.8821, 0.7197], ["O", 0.0032, 0.3387, 0.8333], ["Nb", 0.368, 0.6296, 0.2988], ["Nb", 0.7693, 0.923, 0.2397], ["Al", 0.5666, 0.7977, 0.4332], ["O", 0.3592, 0.1917, 0.7514], ["O", 0.06, 0.0821, 0.3927], ["O", 0.6491, 0.3636, 0.3638], ["O", 0.4826, 0.0051, 0.1543], ["O", 0.5914, 0.9554, 0.9278], ["O", 0.4407, 0.9683, 0.7453], ["Nb", 0.7446, 0.5644, 0.9084]]}, "structure_after_r2scan": {"lattice_angstrom": [[11.646, 0.018, 0.122], [0.018, 11.851, 0.136], [0.122, 0.136, 11.693]], "sites_fractional": [["Nb", 0.8799, 0.8491, 0.8223], ["O", 0.7096, 0.0174, 0.1247], ["O", 0.8005, 0.4185, 0.5741], ["Nb", 0.3469, 0.8291, 0.8137], ["Al", 0.327, 0.0578, 0.6918], ["Nb", 0.2689, 0.5526, 0.7529], ["O", 0.7439, 0.5918, 0.0771], ["Nb", 0.1189, 0.4008, 0.4955], ["Al", 0.2856, 0.2259, 0.3376], ["O", 0.968, 0.1898, 0.2085], ["Al", 0.7905, 0.5516, 0.6423], ["O", 0.004, 0.7817, 0.3708], ["O", 0.8846, 0.4977, 0.7513], ["Al", 0.9032, 0.3515, 0.6997], ["Al", 0.1061, 0.9878, 0.7202], ["Al", 0.4519, 0.0445, 0.4451], ["Nb", 0.9941, 0.8305, 0.1081], ["O", 0.4659, 0.3523, 0.571], ["Al", 0.9406, 0.3132, 0.2826], ["O", 0.6761, 0.5848, 0.7355], ["O", 0.738, 0.8624, 0.7351], ["O", 0.8952, 0.4123, 0.1809], ["O", 0.2268, 0.7016, 0.2903], ["Nb", 0.3565, 0.2788, 0.8931], ["O", 0.3149, 0.0904, 0.3969], ["O", 0.8658, 0.5863, 0.3126], ["Al", 0.994, 0.484, 0.8559], ["O", 0.2057, 0.2724, 0.9401], ["O", 0.3366, 0.4103, 0.7969], ["O", 0.8353, 0.9707, 0.9047], ["O", 0.0708, 0.5619, 0.4736], ["O", 0.1134, 0.9051, 0.2032], ["O", 0.6683, 0.2298, 0.5654], ["O", 0.5135, 0.7747, 0.7682], ["Nb", 0.5508, 0.0814, 0.0547], ["O", 0.002, 0.8299, 0.9544], ["O", 0.4925, 0.9141, 0.4844], ["O", 0.8432, 0.7942, 0.1728], ["O", 0.5557, 0.1308, 0.3742], ["Al", 0.3899, 0.4799, 0.553], ["O", 0.2062, 0.8882, 0.4394], ["O", 0.8448, 0.0121, 0.3454], ["O", 0.6371, 0.0738, 0.7121], ["O", 0.431, 0.1581, 0.9755], ["Nb", 0.0829, 0.0859, 0.1898], ["O", 0.8586, 0.2502, 0.3996], ["O", 0.0197, 0.3357, 0.6006], ["O", 0.918, 0.5257, 0.9757], ["O", 0.4734, 0.7364, 0.3337], ["Al", 0.9157, 0.1062, 0.4345], ["O", 0.236, 0.3016, 0.4563], ["O", 0.3379, 0.5916, 0.9076], ["Al", 0.147, 0.8207, 0.3313], ["O", 0.6987, 0.1525, 0.9557], ["O", 0.5944, 0.2218, 0.1426], ["Nb", 0.5559, 0.2612, 0.2885], ["O", 0.4039, 0.3031, 0.2861], ["O", 0.7266, 0.4064, 0.9077], ["O", 0.4339, 0.5727, 0.6587], ["O", 0.8549, 0.6588, 0.5598], ["O", 0.2004, 0.1806, 0.2262], ["O", 0.3484, 0.8156, 0.9598], ["Al", 0.6987, 0.2683, 0.8638], ["O", 0.0133, 0.6674, 0.1341], ["O", 0.6014, 0.7021, 0.5397], ["O", 0.5618, 0.2811, 0.7941], ["O", 0.0502, 0.3768, 0.356], ["O", 0.3768, 0.5253, 0.4115], ["Nb", 0.4483, 0.5405, 0.0012], ["Nb", 0.8846, 0.5638, 0.1433], ["Nb", 0.052, 0.197, 0.9135], ["Nb", 0.518, 0.2293, 0.6503], ["O", 0.4319, 0.1107, 0.5811], ["O", 0.2366, 0.9562, 0.7887], ["Al", 0.8167, 0.0697, 0.0165], ["Nb", 0.5969, 0.929, 0.7824], ["O", 0.924, 0.9854, 0.1191], ["Al", 0.7613, 0.1385, 0.6517], ["O", 0.803, 0.2458, 0.7482], ["Al", 0.5559, 0.6612, 0.6745], ["O", 0.1143, 0.093, 0.0342], ["O", 0.9141, 0.1831, 0.9866], ["O", 0.6725, 0.8491, 0.3347], ["Al", 0.1872, 0.0279, 0.4603], ["O", 0.8311, 0.7001, 0.8633], ["O", 0.2418, 0.4806, 0.6014], ["Al", 0.7461, 0.3261, 0.4717], ["O", 0.8743, 0.0884, 0.5758], ["O", 0.4151, 0.5757, 0.1545], ["O", 0.585, 0.5962, 0.9403], ["O", 0.0507, 0.1033, 0.7946], ["O", 0.2675, 0.715, 0.7355], ["O", 0.1216, 0.5431, 0.8108], ["O", 0.1941, 0.0524, 0.6085], ["Nb", 0.9466, 0.6485, 0.4301], ["O", 0.4403, 0.3867, 0.9944], ["O", 0.9999, 0.8841, 0.719], ["O", 0.0018, 0.338, 0.8306], ["Nb", 0.3692, 0.6352, 0.2981], ["Nb", 0.7736, 0.9251, 0.2423], ["Al", 0.5652, 0.7997, 0.4356], ["O", 0.361, 0.1896, 0.7554], ["O", 0.0619, 0.0809, 0.3942], ["O", 0.6538, 0.3631, 0.3609], ["O", 0.4786, 0.012, 0.1656], ["O", 0.582, 0.9554, 0.9335], ["O", 0.4375, 0.9644, 0.7434], ["Nb", 0.7471, 0.5609, 0.9081]]}, "run_times": ["r²SCAN and HSE06 on the channel's crystal in our DFT code (8 atoms): 8 s on 16 vCPUs (Intel Xeon).", "melt and quench of the insulator on the channel with PET-MAD, 10 runs (282 atoms): 1,141 to 1,993 s each on 16 vCPUs (AMD EPYC).", "r²SCAN relaxation of the stack in our DFT code, 10 runs (378 atoms): 244 to 596 s each on 16 vCPUs (AMD EPYC, Intel Xeon).", "melt, quench and vibrations of the glass with PET-MAD, on its energy's gradient, 6 runs (108 atoms): 4,153 to 4,322 s each on 4 vCPUs (AMD EPYC).", "r²SCAN relaxation of the glass in our DFT code, 6 runs (108 atoms): 162 to 330 s each on 16 vCPUs (AMD EPYC, Intel Xeon).", "levels of the glass in our DFT code, once with HSE06 and twice with dielectric-dependent PBE0, 6 runs (108 atoms): 221 to 320 s each on 16 vCPUs (AMD EPYC, Intel Xeon)."]}